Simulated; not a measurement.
{"formula": "BaZn2Sn2", "space_group": "P4/nmm", "property": "surface energy and work function", "of": {"face": "(1 1 2)", "termination": "ZnSn, with Ba2Zn2Sn2 at 0.69 Å beneath it as cut"}, "method": {"name": "r²SCAN on a slab", "program": "dft", "known_error": "In our r²SCAN tests, work functions were 0.2 eV too low on average and up to 0.7 (37 faces of 16 crystals), and five elements' mean surface energies within 21% of measurement; compounds' are untested."}, "notes": ["The surface stress is rough: in our test on one face of a metal, it went from 0.8 to 1.9 N/m with the mesh and the thickness.", "The cut breaks 9.0 Ba–Sn (3.61 to 3.76 Å), 9.0 Ba–Zn (3.62 to 3.65 Å), 9.0 Zn–Sn (2.78 to 2.82 Å) and 2.3 Sn–Sn (3.37 Å) bonds per nm², for the two new faces together.", "The slab is bare and stoichiometric. A learned potential (PET-OMat) chose its cut and starting positions, from which r²SCAN relaxed it. A reconstruction may have been missed, and no other thickness was tried.", "The values leave out spin–orbit coupling."], "structure": {"origin_choice": 2, "cell": {"a": 4.765, "c": 11.27}, "sites": [["Ba", "2c", 0.25, 0.25, 0.2421], ["Zn", "2a", 0.75, 0.25, 0], ["Zn", "2c", 0.25, 0.25, 0.6346], ["Sn", "2b", 0.75, 0.25, 0.5], ["Sn", "2c", 0.25, 0.25, 0.8723]], "relaxed_in": "r²SCAN", "starting_structure": "a measured one from the Crystallography Open Database", "slab": {"atoms": 40, "thickness_A": 11.6, "surface_cell": {"a": 6.74, "b": 13.13, "gamma": 90.0}}}, "values": {"surface_energy_J_per_m2": 0.59, "work_function_eV": 3.69, "tensile_surface_stress_averaged_over_directions_N_per_m": 0.8, "outer_atoms_move_out_from_slab_middle_A": {"Zn": -0.42, "Sn": 0.19}}, "ground_state": {"method": "r²SCAN", "program": "dft", "energy_above_hull_meV_per_atom": 0, "magnetic_order": "none"}, "run_times": {"this_property": ["The learned potential PET-OMat, first guess at the structure, which DFT may not use (10 atoms): 12 s on 4 vCPUs (Intel Xeon).", "The learned potential PET-OMat, screening and relaxations of candidate slabs, 3 runs (at most 112 atoms): from 28 s (1 face) to 6.2 min (13 faces) on 16 vCPUs, summing to 7.2 min.", "r²SCAN relaxation in a fixed cell, 4 runs (cell with vacuum): from 15 s (10 atoms, 64 k-points, 4 steps) to 77 s (40 atoms, 18 k-points, 6 steps) on 16 vCPUs (AMD EPYC), summing to 2.9 min.", "r²SCAN single point, 7 runs: from 14 s (10 atoms, 864 k-points) to 64 s (40 atoms, 45 k-points, cell with vacuum) on 16 vCPUs (AMD EPYC), summing to 4.5 min.", "r²SCAN single point (10 atoms, 144 k-points, cell with vacuum): 34 s on 4 vCPUs (AMD EPYC).", "Together these used 3.9 vCPU-hours.", "These runs were for 4 cuts of its faces together."]}}